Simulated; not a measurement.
{"formula": "MgAs2S4", "space_group": "C2/m", "property": "Bader charges", "method": {"name": "r²SCAN+rVV10, with Bader's analysis of the density", "program": "our DFT code", "known_error": "In our tests on over 100 crystals, our DFT code's and VASP's mean charges of an element differed by 0.01 e in the median, and by about 0.3 e at most, in perchlorates, where our DFT code's match a calculation with all the electrons."}, "notes": ["Sites are numbered by element in the order of the structure's list, and are given only where an element's atoms differ by 0.05 e or more.", "A Bader charge is not an oxidation state: in a salt it's usually smaller, and in an alloy it also counts how the atoms share the space.", "Our own script averages the atoms' charges, and gives any maximum of the density on a bond between two like atoms of a non-metal or metalloid to those atoms."], "caution": "The crystal's structure or ground state is in some doubt; see the notes after the results.", "values": {"mean_charges_e": {"Mg": 1.7, "As": 0.79, "S": -0.82}, "charges_of_unlike_sites_e": {"S1": -0.66, "S2": -0.97}, "mean_basin_volumes_Å3": {"Mg": 5.6, "As": 18.2, "S": 27.4}}, "structure": {"cell": {"a": 15.649, "b": 3.544, "c": 5.628, "beta": 103.86}, "sites": [["Mg", "2a", 0, 0, 0], ["As", "4i", 0.3111, 0, 0.8886], ["S", "4i", 0.1486, 0, 0.341], ["S", "4i", 0.4248, 0, 0.2056]], "relaxed_in": "r²SCAN+rVV10", "starting_structure": "a calculated one from the Alexandria database"}, "ground_state": {"method": "r²SCAN+rVV10", "program": "our DFT code", "energy_above_hull_meV_per_atom": 53, "magnetic_order": "none"}, "notes_on_the_results": {"notes": ["The remaining notes are on the crystal's structure and ground state.", "At its size, the gap in r²SCAN+rVV10 is typically 20 to 40% too narrow, by our tests, and can be under half the real one."]}, "run_times": {"this_property": ["Our DFT code, r²SCAN+rVV10 single point with Bader charges (7 atoms, 288 k-points): 18 s on 4 vCPUs (AMD EPYC)."]}}